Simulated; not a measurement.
{"formula": "Cs5AgI4", "space_group": "I4/mmm", "property": "effective masses", "method": {"name": "r²SCAN+rVV10 without spin–orbit coupling or phonons, as the bare bands' conductivity masses, averaged over each edge's carriers at 300 K", "program": "The DFT code and BoltzTraP2 26.3.1", "known_error": "In our tests against HSE06 with spin–orbit coupling, r²SCAN's mean masses were 8% off for the electrons of 12 semiconductors and 13% off for the holes of nine, which were mostly too light."}, "notes": ["A carrier's mass is the harmonic mean over directions.", "The distance to the next band is the least at one k-point, among the states within 0.1 eV of the edge.", "Values are capped at 50 mₑ. A heavier mass is only rough, and the interpolation's noise can make it far too light.", "Coordinates of k are in the reciprocal axes of the conventional cell.", "The remaining notes are on the crystal's structure and ground state.", "r²SCAN+rVV10 puts Cu's and Ag's filled d levels too high, so such a compound's gap is typically 1 to 2 eV too narrow, and can close."], "values": {"electron_mass_mₑ": 0.53, "electron_masses_by_direction_mₑ": {"in the ab plane": 0.35, "along c": "over 50"}, "electron_density_of_states_mass_mₑ": 1.4, "effective_density_of_conduction_states_at_300_K_per_cm3": 4.2e+19, "conduction_bottom_at": "zone-boundary point k = (0.5, 0, 0.5)", "distance_to_the_next_conduction_band_eV": 0.77, "hole_mass_mₑ": 1.1, "hole_masses_by_direction_mₑ": {"in the ab plane": 0.72, "along c": "over 50"}, "hole_density_of_states_mass_mₑ": 2.6, "effective_density_of_valence_states_at_300_K_per_cm3": 1e+20, "valence_top_at": "zone-boundary point k = (0.5, 0, 0.5)", "distance_to_the_next_valence_band_eV": 2.01}, "structure": {"cell": {"a": 5.408, "c": 38.193}, "sites": [["Cs", "2a", 0, 0, 0], ["Cs", "4e", 0, 0, 0.2001], ["Cs", "4e", 0, 0, 0.4013], ["Ag", "2b", 0, 0, 0.5], ["I", "4e", 0, 0, 0.0999], ["I", "4e", 0, 0, 0.3007]], "relaxed_in": "r²SCAN+rVV10", "starting_structure": "a calculated one from the Alexandria database"}, "ground_state": {"method": "r²SCAN+rVV10", "program": "dft", "energy_above_hull_meV_per_atom": 83, "magnetic_order": "none"}, "notes_on_the_results": {"notes": ["Electrons, whose edge lies at the zone-boundary point k = (0.5, 0, 0.5): 0.35 mₑ in the ab plane and over 87000 along c, with a harmonic mean of 0.53. Their density-of-states mass, with all bands and valleys, is 1.42 mₑ. At the edge's own wavevector, the next band lies 0.86 eV higher. Among the states within 0.1 eV of the edge, that vertical distance falls to about 0.77 eV.", "Holes, whose edge lies at the zone-boundary point k = (0.5, 0, 0.5): 0.72 mₑ in the ab plane and 4000 along c, with a harmonic mean of 1.09. Their density-of-states mass, with all bands and valleys, is 2.57 mₑ. At the edge's own wavevector, the next band lies 2.14 eV lower. Among the states within 0.1 eV of the edge, that vertical distance falls to about 2.01 eV."]}, "run_times": {"this_property": ["r²SCAN+rVV10 single point with band energies, 2 runs (10 atoms, 25 k-points): 19 s (bands at 2 k-points) and 21 s (bands at 21 k-points) on 4 vCPUs (Intel Xeon).", "r²SCAN+rVV10 single point with band energies, 5 runs (10 atoms, 25 k-points): from 7 s (bands at 84 k-points) to 44 s (bands at 320 k-points) on 16 vCPUs, summing to 2.2 min.", "BoltzTraP2, band interpolation and Boltzmann transport (10 atoms, 2 bands, 312 irreducible k-points): 6 s on 4 vCPUs (AMD EPYC).", "Together these used 39 vCPU-minutes."]}}